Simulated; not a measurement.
{"conductor": "WC (WC type)", "boundary": "(33-61) twin boundary", "disorientation_deg": 63, "series": ["The resistance of grain boundaries in WC (WC type): twins by 180° on planes through [1-100]", "The resistance of grain boundaries in WC (WC type): twins by 180° about the boundary's normal", "The resistance of the (33-61) twin boundary in WC type conductors"], "method": "Landauer transmission at zero bias between two semi-infinite perfect crystals, from plane-wave PAW DFT in our DFT code, in r²SCAN, PBEsol, LAK (the meta-GGA of Lebeda, Aschebrock and Kümmel) and PBEsol+SOC (with spin–orbit coupling), all on one structure. The junction's potential comes from a slab of 285 atoms, with about 25 Å or more of each crystal, k-points that span 57 Å or more, Fermi–Dirac occupations at 300 K and no search for lower electronic states. Each crystal's potential comes from a bulk run of its own. The plane waves fade out smoothly around 390 eV in r²SCAN, 390 eV in PBEsol, 570 eV in LAK and 390 eV in PBEsol+SOC. The conductance per area, G, is averaged over the electrons' energies at 300 K, with the atoms at rest, and is summed over 1,120 inequivalent k-points in r²SCAN, which the program refined. With G₁ and G₂ the perfect crystals' ballistic conductances, the specific resistance is 1/G − (1/G₁ + 1/G₂)/2, a formula that takes the arriving electrons' directions to be randomised. 1 fΩ m² is 10⁻¹⁵ Ω m². In r²SCAN, PBEsol, LAK and PBEsol+SOC we left out the program's second self-consistent run, at 300 K and on refined k-points.", "structure_found_by": "The clean boundary is flat, ordered and at 0 K. 1,197 trials on interatomic potentials, ranked by the learned potential PET-MAD, proposed its forms, at the crystal's own composition. r²SCAN relaxed the best in a periodic bicrystal, whose boundaries are about 12 Å apart, and this is the lowest that ended soundly, or the simplest that ties with it. It was then set between two perfect crystals at r²SCAN's lattice, which were held at the offset of that bicrystal's grains, and r²SCAN relaxed the 19 Å between them again, in a slab with about 7 Å or more of each.", "tests": "On 15 ordered grain boundaries in 11 conductors, 25 Å of each crystal in the slab changed the resistance by at most 0.5%. Relaxing a region about 10 Å thicker around each of those boundaries changed its resistance by at most 2%. As a second code, SIESTA with TBtrans repeated 200 of our smaller ordered boundaries in PBEsol, on the same structures and by the same formula. Of those, 95 had a guest, and 183 were drawn at random. It gave no result on 2 more. Our DFT code's whole resistance differed from SIESTA's by a median 1.3%, and by at most 20%.", "lab_check": "We found no usable measurement of the resistance of a boundary or fault in such a compound. On elemental metals' clean boundaries this method missed its lab check, as in earlier studies, since real polycrystals resisted up to several times as much.", "results": {"r²SCAN": {"specific_resistance_fOhm_m2": 10.5, "conductance_per_fOhm_m2": 0.07057, "perfect_crystal's_ballistic_conductance_per_fOhm_m2": 0.271, "percent_of_channels_reflected": 73.9, "program's_estimate_of_the_k_sum's_error_in_the_conductance_percent": 0.8}, "PBEsol": {"specific_resistance_fOhm_m2": 9.47, "conductance_per_fOhm_m2": 0.07826, "perfect_crystal's_ballistic_conductance_per_fOhm_m2": 0.303, "percent_of_channels_reflected": 74.1, "program's_estimate_of_the_k_sum's_error_in_the_conductance_percent": 0.8}, "LAK": {"specific_resistance_fOhm_m2": 11.0, "conductance_per_fOhm_m2": 0.06305, "perfect_crystal's_ballistic_conductance_per_fOhm_m2": 0.204, "percent_of_channels_reflected": 69.1, "program's_estimate_of_the_k_sum's_error_in_the_conductance_percent": 0.9}, "PBEsol+SOC": {"specific_resistance_fOhm_m2": 9.98, "conductance_per_fOhm_m2": 0.07331, "perfect_crystal's_ballistic_conductance_per_fOhm_m2": 0.273, "percent_of_channels_reflected": 73.2, "program's_estimate_of_the_k_sum's_error_in_the_conductance_percent": 0.8}}, "range_across_methods_as_percent_of_their_mean": 14.5, "resistivity_that_one_such_boundary_across_a_line_every_10_nm_would_add_uOhm_cm": {"r²SCAN": 105, "PBEsol": 94.7, "LAK": 110, "PBEsol+SOC": 99.8}, "copper_calculated_likewise": {"boundary": "Σ5 (210)[001] symmetric tilt boundary", "specific_resistance_fOhm_m2": {"r²SCAN": 0.142, "PBEsol": 0.14, "LAK": 0.146}, "this_boundary's_over_that": {"r²SCAN": 74, "PBEsol": 68, "LAK": 75}}, "the_boundary": {"about": "In r²SCAN, for the clean boundary in the periodic bicrystal. A bond joins unlike atoms within 2.75 Å. An atom is disturbed if its neighbours lie, as a root mean square, over a tenth of the shortest bond from their places in either grain.", "lattice_constants_A": [2.913, 2.913, 2.836], "energy_J_m2": 4.331, "excess_volume_A3_per_A2": 0.39, "repeat's_area_A2": 43.5, "the_boundary's_plane_is": "no mirror or glide plane", "disturbed_atoms_per_nm2": 55.1, "net_bonds_missing_per_nm2": 18.4, "shortest_distances_A": {"bicrystal": {"C–C": 2.4, "C–W": 2.01, "W–W": 2.6}, "bulk": {"C–C": 2.84, "C–W": 2.2, "W–W": 2.84}}}, "its_electrons": {"method": "r²SCAN", "percent_reflected_at_0.15_eV_below_the_Fermi_level_at_it_and_0.15_eV_above": [77, 74, 74], "least_and_most_Bader_charge_e": {"between_the_crystals": {"C": [-1.52, -1.25], "W": [1.11, 1.61]}, "in_the_lower_crystal": {"C": -1.49, "W": 1.49}}}, "structure": {"repeat_in_the_plane_A": [[5.0449, 0.0, 0.0], [2.5224, 8.6309, 0.0]], "lower_crystal": {"fills_the_heights_below_A": 2.991, "vectors_A": [[5.0449, 0.0, 0.0], [-2.5224, 8.6309, 0.0], [0.0, -2.795, 0.4785]], "atoms_A": [["W", 3.594, 0.728, 6.221], ["C", 2.753, -0.424, 7.895]]}, "atoms_between_A": [["C", 5.276, 1.635, 3.109], ["W", 3.596, 0.236, 3.348], ["C", 2.755, 7.469, 3.588], ["W", 6.118, 6.072, 3.828], ["C", 2.754, 4.673, 4.068], ["W", 1.074, 3.276, 4.306], ["C", 2.756, 1.879, 4.546], ["W", 1.073, 0.481, 4.781], ["C", 5.278, 7.714, 5.026], ["W", 3.596, 6.316, 5.26], ["C", 5.277, 4.918, 5.504], ["W", 3.595, 3.523, 5.745], ["C", 5.277, 2.125, 5.977], ["W", 3.595, 0.727, 6.22], ["C", 2.751, 7.959, 6.453], ["W", 6.115, 6.563, 6.701], ["C", 2.752, 5.16, 6.937], ["W", 6.117, 3.769, 7.18], ["C", 2.759, 2.371, 7.418], ["W", 1.073, 0.97, 7.638], ["C", 5.271, 8.197, 7.901], ["W", 3.59, 6.801, 8.109], ["C", 5.279, 5.407, 8.381], ["W", 3.594, 4.018, 8.62], ["C", 5.268, 2.625, 8.824], ["W", 3.578, 1.216, 9.096], ["C", 2.742, 8.454, 9.315], ["W", 6.102, 7.039, 9.606], ["C", 2.737, 5.623, 9.84], ["W", 6.109, 4.275, 10.089], ["C", 2.758, 2.89, 10.29], ["W", 1.06, 1.485, 10.449], ["C", 2.661, 0.072, 10.838], ["W", 3.588, 7.284, 10.889], ["C", 5.161, 5.888, 11.129], ["C", 5.217, 3.063, 11.524], ["W", 3.682, 4.487, 11.633], ["W", 3.604, 1.648, 11.878], ["C", 2.627, 7.062, 12.672], ["W", 1.472, 0.168, 12.969], ["W", 1.437, 3.029, 13.267], ["C", 4.968, 1.531, 13.346], ["C", 4.799, 4.45, 13.571], ["W", 6.442, 5.817, 13.732], ["C", 4.915, 7.297, 14.13], ["W", 6.549, 8.604, 14.347], ["C", 2.342, 1.417, 14.541], ["W", 4.001, 2.804, 14.733], ["C", 2.279, 4.214, 14.933], ["W", 3.972, 5.61, 15.181], ["C", 2.303, 6.964, 15.475], ["W", 4.0, 8.39, 15.748], ["C", 4.819, 1.166, 15.977], ["W", 1.455, 2.569, 16.182], ["C", 4.803, 3.972, 16.405], ["W", 6.496, 5.352, 16.648], ["C", 4.82, 6.735, 16.906], ["W", 6.504, 8.142, 17.161], ["C", 2.296, 0.924, 17.392], ["W", 3.974, 2.318, 17.619], ["C", 2.289, 3.713, 17.85], ["W", 3.972, 5.107, 18.089], ["C", 2.293, 6.5, 18.338], ["W", 3.974, 7.9, 18.582], ["C", 4.814, 0.672, 18.821], ["W", 1.452, 2.07, 19.053], ["C", 4.814, 3.467, 19.29], ["W", 1.45, 4.863, 19.53], ["C", 4.813, 6.256, 19.77], ["W", 6.495, 7.657, 20.014], ["C", 2.291, 0.425, 20.252], ["W", 3.972, 1.823, 20.49], ["C", 2.292, 3.22, 20.728], ["W", 3.973, 4.617, 20.966], ["C", 2.291, 6.013, 21.207], ["W", 3.973, 7.411, 21.446]], "upper_crystal": {"fills_the_heights_above_A": 21.566, "vectors_A": [[-5.0449, 0.0, 0.0], [2.5224, -8.6309, 0.0], [0.0, 2.795, 0.4785]], "atoms_A": [["W", 3.973, 7.903, 18.576], ["C", 4.814, 9.055, 20.251]]}}, "run_times": ["r²SCAN relaxation between two leads, in our DFT code (134 atoms): 243 s on 32 vCPUs (AMD EPYC).", "r²SCAN transmission in our DFT code (285 atoms): 546 s on one H100.", "PBEsol transmission in our DFT code (285 atoms): 609 s on one H100.", "LAK transmission in our DFT code (285 atoms): 467 s on one H100.", "transmission in our DFT code, with no result as it ran out of memory: 206 s on one H100.", "PBEsol+SOC transmission in our DFT code, in which at least one calculation stopped for want of memory: 501 s on 32 vCPUs (AMD EPYC).", "PBEsol+SOC transmission in our DFT code (285 atoms): 6,651 s on one H100."]}